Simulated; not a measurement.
{"material": "amorphous Ta₅₀Y₅₀", "nominal_atomic_percent": {"Ta": 50.0, "Y": 50.0}, "how_its_cells_were_made": "The learned potential PET-MAD-S 1.6 cooled 6 melts of about 100 atoms (starting temperature 2200 to 2400 K) at 17 to 19 K/ps, with its pressure corrected to DFT's, to 45% of their starting temperature, and then to 300 K in a few ps. VASP, in r²SCAN at one k-point, without spin, then relaxed each glass's atoms and volume at 0 K. So fast a quench leaves more disorder than a real glass has, and the composition may really crystallise or unmix.", "cell": "Number 5 of 6. One cell's values scatter about the glass's.", "atoms_in_the_cell": {"Ta": 50, "Y": 50}, "structure": {"method": "A learned potential's quench, relaxed in r²SCAN by VASP.", "cubic_cell_side_angstrom": 13.676, "positions_angstrom": {"Ta": [[8.82, 0.13, 4.7], [9.95, 1.39, 11.48], [10.32, 10.4, 12.74], [9.16, 9.03, 1.46], [7.58, 6.9, 0.76], [8.39, 10.97, 3.62], [4.37, 9.32, 11.29], [6.87, 12.05, 5.84], [2.83, 10.23, 0.05], [5.31, 4.58, 10.12], [7.88, 4.77, 9.03], [10.5, 2.2, 3.59], [7.23, 7.99, 3.42], [7.5, 3.94, 0.51], [5.51, 4.51, 7.27], [7.91, 2.2, 2.61], [7.79, 0.37, 7.33], [5.17, 8.12, 13.45], [7.69, 0.76, 13.49], [10.28, 4.2, 10.85], [8.99, 9.53, 10.19], [4.05, 6.61, 11.34], [9.97, 7.78, 12.58], [9.53, 6.74, 10.07], [8.47, 12.06, 11.68], [3.59, 2.96, 8.01], [1.27, 9.4, 2.22], [12.11, 4.12, 1.38], [5.53, 10.19, 4.26], [9.51, 0.05, 2.12], [9.31, 2.27, 8.96], [3.45, 11.15, 2.59], [9.96, 2.49, 0.51], [10.48, 13.23, 13.36], [10.49, 0.75, 6.88], [9.96, 5.21, 13.47], [8.02, 11.67, 8.59], [7.68, 3.06, 11.5], [11.55, 3.02, 6.22], [10.47, 4.75, 8.07], [7.49, 0.39, 10.37], [6.38, 10.68, 10.21], [6.35, 2.33, 8.73], [6.29, 9.97, 1.61], [7.44, 5.94, 11.87], [1.08, 11.61, 4.08], [9.61, 8.52, 4.37], [0.69, 11.84, 1.42], [8.31, 11.59, 0.72], [7.44, 9.31, 12.55]], "Y": [[3.16, 3.99, 4.93], [12.71, 2.57, 12.41], [12.04, 9.62, 10.17], [6.38, 7.54, 9.4], [2.38, 11.45, 10.78], [5.42, 12.02, 12.91], [11.7, 6.01, 5.25], [13.3, 9.56, 13.27], [2.28, 0.65, 3.2], [13.19, 12.76, 11.97], [1.62, 3.55, 0.87], [13.35, 3.33, 3.98], [3.22, 6.34, 8.33], [8.27, 6.27, 6.09], [12.61, 6.14, 9.52], [4.15, 7.74, 2.48], [2.46, 0.03, 13.5], [2.01, 4.24, 10.76], [0.27, 11.78, 7.5], [4.87, 1.72, 11.61], [2.46, 9.0, 4.98], [10.54, 8.23, 7.56], [8.38, 3.12, 5.99], [9.42, 5.14, 2.85], [0.58, 4.59, 7.07], [4.81, 4.94, 13.47], [6.07, 4.81, 3.26], [6.21, 13.01, 2.73], [12.82, 5.89, 12.62], [11.79, 7.32, 1.69], [3.88, 9.85, 8.1], [4.98, 2.05, 1.42], [3.53, 12.41, 5.68], [12.23, 13.5, 4.66], [10.14, 11.31, 6.29], [1.52, 8.29, 10.44], [0.31, 8.27, 7.26], [12.71, 0.94, 1.53], [5.44, 1.6, 5.5], [4.95, 13.21, 8.69], [11.29, 11.24, 2.1], [1.21, 1.37, 6.55], [12.55, 9.41, 4.4], [12.47, 2.31, 9.16], [1.04, 6.28, 3.27], [2.03, 7.15, 13.68], [10.72, 12.79, 9.56], [1.92, 0.86, 9.83], [7.22, 9.33, 6.7], [4.98, 7.03, 5.64]]}}, "density": {"method": "The volume that VASP's r²SCAN gave after the learned potential's quench.", "known_error": "Against 31 measured amorphous metals it was 3% high on average, and its root-mean-square error in a change was 9%.", "g_per_cm3": 8.76}, "resistivity": {"method": "Calculated by the Kubo–Greenwood formula, in r²SCAN without spin, by our plane-wave PAW DFT code, at 500 eV on a shifted 3×3×3 mesh. The formula's delta function is broadened to a half-width of 0.1 eV at 1/e of its height. The conductivity is averaged over the axes. The structure is VASP's relaxed one, with no thermal motion, so the temperature enters only by the Fermi function. Spin–orbit coupling, localisation beyond the cell, and a real sample's impurities, voids and surfaces are left out.", "known_error": "It narrowly missed our bar on 93 measured amorphous metals with under 40% of Mn, Fe and Co. It was about 10% low on average, and the root-mean-square error of the logarithm was 26% (32% among films), against 53% for one constant. By a split made afterwards, the 71 that are based on transition metals give 21% against 28%, with 83% of clearly different pairs in the right order, where our bar is 85%. All ten that measure over 300 µΩ cm came out at 0.4 to 0.7 of that. Only one of the 93 held nitrogen, and none was a boride or phosphide of an early transition metal.", "at_300_k_microohm_cm": 190.0, "at_other_broadenings_microohm_cm": {"0.05 eV": 190.0, "0.2 eV": 184.0, "0.4 eV": 176.0}, "notes_on_the_results": {"cautions": ["Among the checked alloys that were calculated at 100 to 200 µΩ cm, one constant did as well as this method (22%), so a small difference from another such alloy may not be real."]}}, "density_of_states": {"method": "Our sums over the same levels, in r²SCAN without spin, by our plane-wave PAW DFT code, each broadened by exp(−x²/s²) with s = 0.15 eV, and counting both spins.", "known_error": "It wasn't checked against measurements. A measured Sommerfeld coefficient is larger than the bare one, by the electrons' coupling to vibrations and spins.", "at_the_fermi_level_per_ev_and_atom": 1.1}, "run_times": ["r²SCAN ground state and Kubo–Greenwood sums in our DFT code (100 atoms): 661 s on 16 vCPUs (AMD EPYC)."]}